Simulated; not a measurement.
{"formula": "Na2TcF7", "space_group": "C2/c", "property": "magnetic ordering temperature, exchange couplings and magnons", "method": {"name": "r²SCAN fit to collinear orders' energies, with a classical Monte Carlo", "program": "The DFT code and UppASD 6.0.2", "known_error": "On insulators in our tests, it came within a quarter of the measured ordering temperature for 8 of 17, and was mostly too high."}, "notes": ["The couplings are from the energies of collinear orders, with the relaxed crystal held. 16 runs were made, in cells of up to 40 atoms. The k-meshes have 18 to 36 points.", "The magnons are from linear spin-wave theory without anisotropy.", "The Curie–Weiss temperature is much rougher than an ordering temperature, and can have the wrong sign where couplings compete.", "A coupling's neighbours are the number of such pairs that an atom of its first site has, on average.", "With the same couplings, quantum spins S would have mean-field and Curie–Weiss temperatures (S + 1)/S times as large as these classical ones.", "The remaining notes are on the crystal's structure and ground state.", "r²SCAN can choose the wrong magnetic order, or give one to a crystal that really has none."], "caution": "The crystal's structure or ground state is in some doubt; see the notes after the results.", "values": {"neel_temperature_K": 3.4, "mean_field_temperature_K": 5.2, "curie_weiss_temperature_K": -5.4, "model_keeps_the_order": true, "magnon_bandwidth_meV": 1.4, "fastest_magnon_speed_km_per_s": 0.72, "slowest_magnon_speed_km_per_s": 0.36, "mean_spins_with_what_they_induce_μB": {"Tc": 2.0}, "chief_couplings": [{"pair": "Tc–Tc", "distance_Å": 4.57, "neighbours": 2, "spins": "opposed", "J_meV": -0.32}, {"pair": "Tc–Tc", "distance_Å": 5.13, "neighbours": 2, "spins": "opposed", "J_meV": -0.32}, {"pair": "Tc–Tc", "distance_Å": 6.13, "neighbours": 2, "spins": "parallel", "J_meV": -0.01}, {"pair": "Tc–Tc", "distance_Å": 6.29, "neighbours": 2, "spins": "opposed", "J_meV": -0.02}, {"pair": "Tc–Tc", "distance_Å": 6.73, "neighbours": 2, "spins": "opposed", "J_meV": -0.02}, {"pair": "Tc–Tc", "distance_Å": 7.47, "neighbours": 4, "spins": "parallel", "J_meV": 0.0}]}, "structure": {"cell": {"a": 12.428, "b": 6.13, "c": 8.604, "beta": 128.28}, "sites": [["Na", "8f", 0.1924, 0.0785, 0.2877], ["Tc", "4e", 0, 0.6259, 0.25], ["F", "4e", 0, 0.942, 0.25], ["F", "8f", 0.0869, 0.3288, 0.0258], ["F", "8f", 0.1193, 0.373, 0.3753], ["F", "8f", 0.1623, 0.2996, 0.7772]], "relaxed_in": "r²SCAN", "starting_structure": "a calculated one from the Alexandria database"}, "ground_state": {"method": "r²SCAN", "program": "dft", "energy_above_hull_meV_per_atom": 0, "magnetic_order": "antiferromagnetic"}, "notes_on_the_results": {"notes": ["They are fitted to E = −Σ J e·e over pairs of unit vectors, so a positive J favours parallel spins. There are 7 couplings, out to 7.5 Å, which take in those of longer bonds. Of the couplings, 1 is too small to tell from none, and taken as none. The fit misses the energies by 0.00 meV per spin, where those energies span 1.4 meV per spin.", "All of one atom's couplings add up to: Tc +1.34 meV. In such a sum each counts as positive where it favours this order. In the model, parallel spins lie 1.4 meV per spin above this order, with the structure held.", "In the model this order is stable against every small turn, so no spiral, canting or other order lies lower.", "The remaining notes are on the crystal's structure and ground state.", "Without a U, the gap in r²SCAN of a compound with moments on an open d shell can be several times too narrow."]}, "run_times": {"this_property": ["r²SCAN single point, 2 runs (20 atoms, 36 k-points, spin-polarised): 29 to 34 s each on 4 vCPUs (Intel Xeon).", "r²SCAN single point, 14 runs (40 atoms, spin-polarised): from 14 s (18 k-points) to 44 s (24 k-points) on 16 vCPUs (Intel Xeon), summing to 4.8 min.", "UppASD, classical Heisenberg Monte Carlo temperature scan with the model's ground state and spin waves (2 spins and 14 couplings per cell, supercells of some thousands of spins): 20 s on 16 vCPUs (AMD EPYC).", "Together these used 87 vCPU-minutes."]}}